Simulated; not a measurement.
{"formula": "Ta6Nb3Ru", "space_group": "P2_1/m", "property": "relaxed structure and formation energy", "method": {"name": "r²SCAN", "program": "dft", "known_error": "On alloys and other crystals with few anions or none in our tests, it missed measured formation enthalpies by 0.05 eV per atom and volumes by 1.5% on average. Its competing phases and elements may have used any of our builds. Put on one zero, their energies agreed within 0.13 meV per atom in nine of ten, but about one magnetic run in fifty ended in another state."}, "notes": ["A learned potential took the relaxation's first steps, and DFT finished it. No distortion of lower symmetry was looked for, except any that an order of spins or orbitals brings, so the crystal may be unstable against one.", "The values with spin–orbit coupling rest on a further run, with no atom moved. All the others leave it out.", "The hull is built from a list of measured and predicted phases of these elements, in the same method. Most of those were relaxed by a learned potential and then loosely by DFT, which in a few left the potential's cell as it was.", "In our tests the cohesive energies of 22 transition metals missed by 0.4 eV per atom on average, and a compound carries its elements' errors in proportion.", "The states at the Fermi level are averaged over about 0.1 eV.", "A label such as Ta1 counts that element's sites, in the structure's order.", "The formation energy is relative to bcc Ta, bcc Nb and hcp Ru.", "Our list of phases has no other structure of this formula, so none was compared."], "values": {"formation_energy_eV_per_atom": -0.122, "energy_above_hull_meV_per_atom": 27, "cohesive_energy_eV_per_atom": 7.45, "band_gap_eV": 0.0, "states_at_fermi_level_per_eV_per_atom": 1.08, "unenhanced_sommerfeld_coefficient_mJ_per_K2_per_mol_of_atoms": 2.56, "density_g_per_cm3": 13.91, "volume_Å3_per_atom": 17.5, "magnetic_order": "none", "formation_energy_with_spin_orbit_eV_per_atom": -0.125, "band_gap_with_spin_orbit_eV": 0.0, "states_at_fermi_level_with_spin_orbit_per_eV_per_atom": 1.09, "dimensions_of_bonding": 3, "is_polar": false, "nearest_neighbours_Å": {"Ta–Ru": 2.72, "Ta–Nb": 2.79, "Ta–Ta": 2.82}, "neighbours": {"Ta1": "1 Ru at 2.78 Å, 4 Nb (1 at 2.80, 2 at 2.83 and 1 at 2.85 Å) and 9 Ta (3 at 2.82 to 2.89 and 6 at 3.24 to 3.37 Å)", "Ta2": "8 Ta at 2.82 to 2.89 Å, 4 Nb (1 at 3.23 and 3 at 3.26 Å) and 2 Ru at 3.29 Å", "Ta3 and Ta6": "3 Ru at 2.72 to 2.81 Å, 4 Nb at 2.81 to 2.89 Å and 7 Ta at 2.83 to 3.35 Å", "Ta4": "7 Nb at 2.80 to 2.87 Å and 7 Ta (1 at 2.84 and 6 at 3.28 to 3.33 Å)", "Ta5": "1 Ru at 2.79 Å, 5 Nb at 2.79 to 2.89 Å and 8 Ta (2 at 2.84 and 6 at 3.24 to 3.35 Å)", "Nb1": "8 Ta at 2.80 to 2.88 Å, 5 Nb (2 at 3.26, 2 at 3.27 and 1 at 3.32 Å) and 1 Ru at 3.29 Å", "Nb2": "9 Ta (8 at 2.79 to 2.89 and 1 at 3.26 Å), 4 Nb at 3.26 Å and 1 Ru at 3.31 Å", "Nb3": "11 Ta at 2.83 to 3.26 Å and 3 Nb (2 at 3.27 and 1 at 3.32 Å)", "Ru": "10 Ta (8 at 2.72 to 2.81 and 2 at 3.29 Å), 2 Ru at 3.22 Å and 2 Nb at 3.29 and 3.31 Å"}, "lowest_mixture_of_other_formulas": [{"formula": "Ta4Nb4Ru", "space_group": "I4/mmm", "share_of_atoms": 0.6, "formation_energy_eV_per_atom": -0.165, "structure_is_from": "Alexandria"}, {"formula": "Ta4NbRu", "space_group": "Cmmm", "share_of_atoms": 0.2, "formation_energy_eV_per_atom": -0.239, "structure_is_by_analogy": true}, {"formula": "Ta", "space_group": "P-42_1m", "share_of_atoms": 0.2, "formation_energy_eV_per_atom": -0.01, "lies_below_the_elements_reference": true, "structure_is_from": "the Materials Project"}], "energy_above_that_mixture_meV_per_atom": 27}, "structure": {"cell": {"a": 8.026, "b": 4.63, "c": 9.774, "beta": 105.56}, "sites": [["Ta", "2e", 0.0501, 0.25, 0.3925], ["Ta", "2e", 0.1486, 0.25, 0.6994], ["Ta", "2e", 0.2413, 0.25, 0.0012], ["Ta", "2e", 0.4507, 0.25, 0.6012], ["Ta", "2e", 0.6543, 0.25, 0.195], ["Ta", "2e", 0.8547, 0.25, 0.808], ["Nb", "2e", 0.3512, 0.25, 0.2996], ["Nb", "2e", 0.546, 0.25, 0.8985], ["Nb", "2e", 0.7551, 0.25, 0.5023], ["Ru", "2e", 0.9508, 0.25, 0.0971]], "relaxed_in": "r²SCAN", "before_relaxation": {"source": "a calculated one from the Alexandria database", "space_group": "P2_1/m", "cell": {"a": 8.067, "b": 4.657, "c": 9.797, "beta": 105.43}, "sites": [["Ta", "2e", 0.0499, 0.25, 0.3939], ["Ta", "2e", 0.1485, 0.25, 0.6996], ["Ta", "2e", 0.2421, 0.25, 0.0011], ["Ta", "2e", 0.4502, 0.25, 0.6013], ["Ta", "2e", 0.6544, 0.25, 0.1949], ["Ta", "2e", 0.8547, 0.25, 0.8077], ["Nb", "2e", 0.3509, 0.25, 0.2999], ["Nb", "2e", 0.5465, 0.25, 0.8985], ["Nb", "2e", 0.7545, 0.25, 0.5021], ["Ru", "2e", 0.951, 0.25, 0.0973]]}}, "notes_on_the_results": {"notes": ["The relaxed crystal is itself among the listed phases, one from Alexandria.", "No lower state came from starting with parallel or opposed spins."]}, "run_times": {"relaxation_and_ground_state": ["The learned potential PET-MAD, first guess at the structure, which DFT may not use (20 atoms): 8 s on 4 vCPUs (AMD EPYC).", "r²SCAN single point (20 atoms, 32 k-points, spin-polarised): 56 s on 4 vCPUs (Intel Xeon).", "r²SCAN single point, 20 runs (20 atoms): from 9 s to 50 s (both of those: 96 k-points, spin-polarised, light settings) on 16 vCPUs, summing to 9.1 min.", "r²SCAN relaxation (20 atoms, 120 k-points, 6 steps): 39 s on 16 vCPUs (Intel Xeon).", "r²SCAN single point with band energies (20 atoms, 140 k-points, bands at 193 k-points): 64 s on 16 vCPUs (Intel Xeon).", "r²SCAN single point with density of states (20 atoms, 70 k-points, 560-point k-mesh for the density of states): 20 s on 16 vCPUs (Intel Xeon).", "r²SCAN+SOC single point with density of states (20 atoms, 70 k-points, 560-point k-mesh for the density of states): 3.6 min on 16 vCPUs (Intel Xeon).", "Together these used 4.0 vCPU-hours."]}}